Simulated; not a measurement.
{"material": "amorphous SiO₂/largely crystalline HfO₂ with an oxide layer of 75% Ta and 25% In", "family": "dipole layers between amorphous silica and largely crystalline hafnia", "design": {"dopant": "In", "codopant": "Ta", "share": 75}, "added_cations_1e14_per_cm2": {"In": 1.81, "Ta": 5.44}, "method": "Learned potentials made this structure. NEP89 quenched the two films, and PET-MAD relaxed them, and then, with every mass set to 25 u, melted the middle of the stack at 5000 K, held it at 3200 K for 4.5 ps, cooled it to 1400 K in 9 ps and then to 100 K, and relaxed it. r²SCAN at 500 eV (PAW, Γ point, dipole correction) then relaxed it for up to 12 steps, towards 0.12 eV/Å. Atoms tagged 0 stayed where the potentials put them, and those tagged 2 moved as one body. The undoped stacks' and crystalline oxides' values were calculated beforehand in the DFT code, with the same PAW files. A threshold shift is the vacuum step of a blank, which is the same stack with a layer of HfO₂, less this stack's.", "check_against_measurements": "This method missed its check: for six elements, differences between mean shifts were 0.32 V off, where 0.25 was allowed and predicting no change gives 0.44. That supports a large change's direction, and not its size. The other quantities are unchecked. No measured shift was compared for In.", "limits": "There is no silicon channel, gate metal or fixed charge, and the layer was put at the interface by hand. The potentials have no explicit long-range electrostatics. PET-MAD's energies favour large dipoles more than r²SCAN's do, so it probably exaggerates differences between layers. The slab's free faces can set its gap. The melt's height is fixed by an assumed volume for each oxide, which the added thickness mostly repeats.", "note": "This is one small glass. Its step scatters from glass to glass by 0.6 to 1.2 V, depending on the layer, so only the mean of many is a prediction. A state's shares are as the DFT code divides it among the atoms, and another division would give other shares.", "zero_of_the_shifts": "The blank only adds HfO₂ to HfO₂, which should shift nothing, yet its vacuum step lies 0.26 ± 0.05 V from that of the stack with no layer, for an unknown cause. So the zero of these shifts is unsure by about that much, and those from the blank were mostly more negative than the measured ones. This layer's mean shift is negative from the blank and positive from the stack with no layer, so the calculation doesn't show which way it moves a threshold.", "threshold_shift_of_all_cells_V": {"mean": -0.148, "standard_error": 0.063, "cells": 125, "mean_from_the_stack_with_no_layer": 0.108}, "r2SCAN": {"vacuum_step_hafnia_less_silica_eV": -1.259, "slab_gap_eV": 3.311, "highest_filled_state_shares": {"O": 0.95, "Si": 0.02, "Hf": 0.01, "Ta": 0.01, "In": 0.0}, "lowest_empty_state_shares": {"O": 0.49, "Si": 0.04, "Hf": 0.0, "Ta": 0.02, "In": 0.45}, "threshold_shift_V": -0.018, "largest_force_left_eV_per_angstrom": 0.109, "dopants": {"In": {"effective_coordination_number": 4.25, "oxygen_bond_angstrom": 2.086, "share_of_its_oxygens_on_Si": 0.56, "share_of_its_oxygens_on_Hf": 0.56}, "Ta": {"effective_coordination_number": 4.94, "oxygen_bond_angstrom": 1.928, "share_of_its_oxygens_on_Si": 0.27, "share_of_its_oxygens_on_Hf": 0.73}}, "Si_O_Si_bridges": 42, "oxygens_on_one_Si": 13, "O_O_bonds": 0}, "structure_from_the_learned_potentials": {"cell_angstrom": [10.5, 10.5, 30.0], "elements": "O O O O O O Si O Si Si Si O O O O O Si Si Si O O O O O O Si Si Si O O O Si O O O O Si O O O O Si O O O O Si Si O O Si Si O O Si O O O O O Si Si Si Si O O O Si O O O Si O O Hf O O Hf Hf Hf O O O Hf O O O O Hf O O O Hf O O Hf O O O O Hf O Hf O O Hf O O O O O O Hf Hf Hf O Hf Hf O O O Hf Hf O Hf O O O Hf O Hf O O O O O O O O Hf Hf O O Hf Ta O O O O O In O O O O O Ta O O O In Ta O O Ta O Ta Ta O O", "tags": "01000110010010111010110110011101111010000110111101110000110000011010101022221112112112212212212122211122122221112211111112221112121121212122221111111111111111111111111111", "positions_angstrom": [[2.609, 7.785, 8.432], [8.306, 5.425, 12.362], [5.663, 5.964, 8.649], [4.306, 8.141, 6.484], [8.296, 1.01, 6.32], [1.98, 3.428, 13.835], [8.629, 1.708, 11.947], [8.242, 5.737, 7.644], [5.286, 4.387, 8.583], [1.599, 5.801, 11.307], [10.488, 8.053, 6.598], [6.395, 3.799, 7.574], [8.611, 0.823, 13.293], [2.153, 3.563, 5.864], [5.393, 3.662, 10.047], [1.025, 9.747, 9.78], [2.895, 7.157, 13.524], [8.825, 5.439, 6.158], [1.251, 8.186, 9.28], [3.838, 4.085, 7.921], [5.036, 1.037, 10.417], [1.577, 6.877, 14.463], [0.274, 1.742, 6.154], [7.134, 2.186, 11.477], [4.216, 7.065, 14.4], [6.728, 1.001, 6.651], [0.624, 3.317, 6.398], [1.999, 9.967, 13.463], [7.741, 7.123, 9.863], [9.389, 0.818, 10.829], [6.477, 1.127, 8.279], [5.875, 0.098, 9.411], [4.618, 2.806, 16.164], [6.892, 9.643, 10.264], [4.583, 2.565, 12.412], [6.797, 8.0, 7.668], [0.664, 3.618, 9.556], [1.538, 8.068, 6.08], [9.853, 0.628, 8.348], [2.889, 5.972, 6.409], [6.051, 10.086, 6.227], [0.366, 7.87, 14.967], [0.998, 2.037, 9.943], [4.785, 4.361, 5.504], [2.749, 8.648, 12.887], [6.417, 5.801, 14.346], [5.563, 7.054, 15.316], [0.111, 0.619, 9.783], [9.567, 6.902, 5.86], [1.845, 4.525, 10.274], [7.354, 8.246, 10.988], [9.524, 4.541, 11.796], [9.976, 4.324, 5.828], [4.895, 9.647, 8.548], [7.15, 6.618, 8.461], [6.222, 2.207, 5.667], [9.452, 3.038, 12.405], [1.207, 7.164, 10.527], [7.487, 4.775, 5.395], [0.604, 3.731, 7.952], [3.409, 4.463, 6.387], [5.507, 8.925, 7.23], [6.265, 3.812, 5.953], [5.561, 2.426, 11.105], [1.363, 0.446, 12.327], [0.049, 7.833, 8.25], [9.76, 4.199, 10.182], [2.859, 7.511, 6.848], [0.366, 5.328, 12.244], [9.984, 9.557, 6.249], [8.609, 8.33, 12.028], [9.77, 0.587, 6.741], [8.833, 3.567, 22.591], [1.84, 8.818, 22.598], [7.084, 10.231, 23.076], [3.584, 1.172, 24.605], [1.708, 5.734, 18.876], [5.214, 3.747, 20.392], [1.739, 3.874, 20.198], [5.335, 2.319, 24.179], [0.088, 10.118, 20.865], [3.537, 4.66, 21.008], [3.589, 8.863, 24.556], [7.128, 9.226, 16.671], [0.139, 4.785, 21.044], [1.837, 6.096, 22.788], [7.086, 6.422, 24.601], [5.433, 5.135, 19.001], [7.085, 4.981, 23.075], [1.836, 3.568, 22.594], [6.98, 0.976, 17.213], [5.338, 3.565, 22.592], [3.585, 10.231, 23.08], [7.15, 7.538, 20.165], [8.835, 8.816, 22.595], [4.887, 1.18, 14.929], [0.087, 6.422, 24.603], [5.334, 0.844, 22.791], [7.086, 1.173, 24.601], [5.565, 9.756, 18.761], [9.433, 3.681, 17.391], [5.169, 8.393, 16.414], [8.834, 2.319, 24.176], [3.587, 3.614, 24.55], [7.051, 4.533, 20.935], [1.838, 7.567, 24.181], [1.836, 0.846, 22.79], [0.085, 1.174, 24.603], [3.587, 6.42, 24.601], [2.727, 7.472, 17.214], [4.358, 7.547, 19.191], [9.484, 7.348, 14.301], [0.086, 10.232, 23.079], [3.586, 4.981, 23.075], [8.796, 8.879, 20.363], [8.005, 2.224, 19.652], [3.717, 5.775, 17.99], [3.577, 1.994, 17.745], [5.241, 1.98, 19.328], [2.034, 1.88, 20.328], [2.687, 0.303, 18.496], [5.336, 7.568, 24.177], [1.836, 2.318, 24.179], [0.085, 8.864, 24.554], [5.476, 8.615, 20.469], [5.43, 5.978, 16.646], [8.286, 9.904, 18.729], [8.836, 0.843, 22.788], [7.175, 6.006, 18.395], [5.334, 8.816, 22.592], [3.806, 9.086, 17.755], [7.001, 10.138, 20.911], [5.336, 6.093, 22.786], [0.106, 4.705, 16.208], [7.083, 8.864, 24.551], [3.636, 9.978, 20.956], [7.086, 3.615, 24.553], [9.98, 7.59, 19.468], [0.083, 3.615, 24.55], [0.085, 4.983, 23.076], [8.836, 7.568, 24.18], [8.836, 6.095, 22.789], [3.307, 3.769, 18.712], [8.955, 3.824, 20.469], [1.718, 3.931, 15.594], [2.857, 6.091, 12.282], [1.828, 8.767, 19.218], [4.167, 0.334, 16.595], [8.752, 9.963, 15.798], [0.198, 7.771, 16.601], [2.586, 2.06, 12.451], [7.57, 4.399, 17.057], [6.356, 7.562, 12.088], [6.918, 7.977, 14.881], [3.188, 0.501, 14.022], [8.862, 5.128, 18.964], [8.092, 1.058, 15.072], [6.383, 10.442, 14.962], [3.023, 5.017, 16.226], [1.884, 2.438, 16.672], [6.179, 4.155, 15.553], [0.944, 7.387, 18.308], [7.737, 7.523, 17.404], [6.648, 2.388, 14.606], [1.941, 10.499, 20.278], [9.188, 2.258, 16.038], [6.933, 0.816, 19.048], [7.828, 7.05, 13.341], [10.49, 3.17, 19.076], [0.905, 9.385, 14.542]]}, "structure_after_r2SCAN": {"cell_angstrom": [10.5, 10.5, 30.0], "elements": "O O O O O O Si O Si Si Si O O O O O Si Si Si O O O O O O Si Si Si O O O Si O O O O Si O O O O Si O O O O Si Si O O Si Si O O Si O O O O O Si Si Si Si O O O Si O O O Si O O Hf O O Hf Hf Hf O O O Hf O O O O Hf O O O Hf O O Hf O O O O Hf O Hf O O Hf O O O O O O Hf Hf Hf O Hf Hf O O O Hf Hf O Hf O O O Hf O Hf O O O O O O O O Hf Hf O O Hf Ta O O O O O In O O O O O Ta O O O In Ta O O Ta O Ta Ta O O", "tags": "01000110010010111010110110011101111010000110111101110000110000011010101022221112112112212212212122211122122221112211111112221112121121212122221111111111111111111111111111", "positions_angstrom": [[2.609, 7.785, 8.432], [8.292, 5.421, 12.278], [5.663, 5.964, 8.649], [4.306, 8.141, 6.484], [8.296, 1.01, 6.32], [1.967, 3.472, 13.627], [8.654, 1.718, 11.905], [8.242, 5.737, 7.644], [5.286, 4.387, 8.583], [1.604, 5.793, 11.27], [10.488, 8.053, 6.598], [6.395, 3.799, 7.574], [8.634, 0.8, 13.221], [2.153, 3.563, 5.864], [5.384, 3.665, 10.047], [1.055, 9.748, 9.74], [2.924, 7.2, 13.382], [8.825, 5.439, 6.158], [1.253, 8.184, 9.27], [3.838, 4.085, 7.921], [5.031, 1.045, 10.407], [1.611, 6.916, 14.325], [0.274, 1.742, 6.154], [7.167, 2.191, 11.414], [4.245, 7.165, 14.254], [6.728, 1.001, 6.651], [0.624, 3.317, 6.398], [2.003, 9.979, 13.278], [7.772, 7.137, 9.835], [9.407, 0.836, 10.788], [6.477, 1.127, 8.279], [5.87, 0.108, 9.401], [4.601, 2.815, 15.949], [6.924, 9.684, 10.224], [4.635, 2.521, 12.424], [6.797, 8.0, 7.668], [0.671, 3.606, 9.545], [1.538, 8.068, 6.08], [9.853, 0.628, 8.348], [2.889, 5.972, 6.409], [6.051, 10.086, 6.227], [0.389, 7.907, 14.805], [1.033, 2.033, 9.92], [4.785, 4.361, 5.504], [2.739, 8.66, 12.683], [6.4, 5.836, 14.209], [5.579, 7.1, 15.182], [0.139, 0.615, 9.77], [9.567, 6.902, 5.86], [1.854, 4.509, 10.255], [7.386, 8.288, 10.928], [9.527, 4.541, 11.76], [9.976, 4.324, 5.828], [4.895, 9.647, 8.548], [7.15, 6.618, 8.461], [6.222, 2.207, 5.667], [9.462, 3.047, 12.39], [1.199, 7.16, 10.51], [7.487, 4.775, 5.395], [0.604, 3.731, 7.952], [3.409, 4.463, 6.387], [5.507, 8.925, 7.23], [6.265, 3.812, 5.953], [5.591, 2.426, 11.093], [1.359, 0.476, 12.167], [0.049, 7.833, 8.25], [9.764, 4.179, 10.156], [2.859, 7.511, 6.848], [0.363, 5.341, 12.202], [9.984, 9.557, 6.249], [8.644, 8.362, 11.953], [9.77, 0.587, 6.741], [8.796, 3.525, 22.402], [1.803, 8.776, 22.409], [7.046, 10.19, 22.887], [3.546, 1.13, 24.416], [1.704, 5.759, 18.704], [5.184, 3.743, 20.206], [1.707, 3.874, 20.004], [5.298, 2.277, 23.99], [0.054, 10.106, 20.667], [3.506, 4.647, 20.818], [3.552, 8.821, 24.367], [7.158, 9.246, 16.545], [0.107, 4.765, 20.859], [1.799, 6.054, 22.599], [7.049, 6.381, 24.412], [5.398, 5.14, 18.836], [7.048, 4.94, 22.886], [1.799, 3.526, 22.405], [7.017, 1.039, 17.063], [5.301, 3.523, 22.403], [3.547, 10.189, 22.891], [7.115, 7.539, 19.969], [8.798, 8.774, 22.406], [4.918, 1.193, 14.719], [0.049, 6.38, 24.414], [5.296, 0.803, 22.602], [7.048, 1.131, 24.412], [5.524, 9.783, 18.591], [9.454, 3.765, 17.188], [5.192, 8.423, 16.275], [8.797, 2.278, 23.987], [3.549, 3.572, 24.361], [7.015, 4.525, 20.753], [1.8, 7.525, 23.992], [1.798, 0.804, 22.601], [0.047, 1.132, 24.414], [3.55, 6.379, 24.412], [2.724, 7.496, 17.035], [4.333, 7.557, 19.008], [9.519, 7.345, 14.164], [0.048, 10.191, 22.89], [3.548, 4.94, 22.886], [8.772, 8.867, 20.167], [7.99, 2.168, 19.575], [3.7, 5.795, 17.823], [3.548, 2.014, 17.523], [5.216, 1.998, 19.118], [1.979, 1.889, 20.138], [2.664, 0.331, 18.303], [5.299, 7.526, 23.988], [1.798, 2.277, 23.99], [0.047, 8.822, 24.365], [5.444, 8.609, 20.28], [5.44, 6.017, 16.506], [8.229, 9.884, 18.544], [8.798, 0.801, 22.599], [7.14, 6.012, 18.21], [5.296, 8.774, 22.403], [3.791, 9.126, 17.557], [6.966, 10.122, 20.729], [5.299, 6.052, 22.597], [0.142, 4.801, 16.03], [7.046, 8.823, 24.362], [3.6, 9.981, 20.767], [7.048, 3.574, 24.364], [9.956, 7.593, 19.267], [0.045, 3.573, 24.361], [0.048, 4.941, 22.887], [8.799, 7.526, 23.99], [8.799, 6.053, 22.6], [3.272, 3.775, 18.513], [8.919, 3.823, 20.279], [1.733, 4.0, 15.385], [2.897, 6.075, 12.197], [1.801, 8.79, 19.033], [4.146, 0.358, 16.384], [8.781, 9.983, 15.698], [0.205, 7.834, 16.43], [2.599, 2.076, 12.306], [7.563, 4.414, 16.86], [6.374, 7.615, 12.012], [6.957, 7.996, 14.765], [3.198, 0.496, 13.832], [8.824, 5.138, 18.786], [8.118, 1.09, 14.993], [6.405, 10.462, 14.846], [3.067, 5.045, 16.024], [1.866, 2.501, 16.453], [6.14, 4.177, 15.385], [0.937, 7.407, 18.122], [7.744, 7.52, 17.241], [6.694, 2.408, 14.475], [1.91, 10.508, 20.081], [9.257, 2.302, 15.884], [6.897, 0.828, 18.892], [7.845, 7.068, 13.243], [10.457, 3.197, 18.868], [0.916, 9.41, 14.365]]}, "run_times": ["melt and quench of 2 cells with the learned potential PET-MAD, 64 runs (170 atoms): 2,376 to 5,275 s each on 4 vCPUs (AMD EPYC, Intel Xeon).", "r²SCAN relaxation, 128 runs (170 atoms): 103 to 959 s each on 16 vCPUs (AMD EPYC, Intel Xeon).", "HSE06 single point, 4 runs (170 atoms): 453 to 756 s each on 16 vCPUs (AMD EPYC, Intel Xeon)."]}